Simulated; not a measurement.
{"formula": "TiRuIrIn", "space_group": "F-43m", "property": "electronic permittivity and Born charges", "method": {"name": "HSE06 perturbation theory, with the ions held, on the structure from r²SCAN", "program": "dft", "known_error": "In our tests of HSE06 on 19 crystals without moments, the electronic permittivity was typically 2% from the measured one, and at worst 35% too low."}, "notes": ["HSE06, or a U, can also open a gap in a crystal that is really a metal, and an insulator's response then doesn't apply to it.", "The structure's stability wasn't tested in HSE06.", "The remaining notes are on the crystal's structure and ground state.", "The ground state's two gaps alone don't show whether spin–orbit coupling has inverted the bands."], "caution": "Some of these results are doubtful; see the notes after them.", "values": {"electronic_permittivity": null, "refractive_index": null, "principal_refractive_indices": null, "birefringence": null, "reflectance_below_the_gap": null, "electronic_polarisability_Å3_per_formula_unit": null, "electronic_permittivity_tensor": null, "born_charges_e": null}, "structure": {"cell": {"a": 6.279}, "sites": [["Ti", "4a", 0, 0, 0], ["Ru", "4c", 0.25, 0.25, 0.25], ["Ir", "4d", 0.75, 0.75, 0.75], ["In", "4b", 0.5, 0.5, 0.5]], "relaxed_in": "r²SCAN", "starting_structure": "a calculated one from the Alexandria database"}, "ground_state": {"method": "r²SCAN", "program": "dft", "energy_above_hull_meV_per_atom": 0, "magnetic_order": "none"}, "notes_on_the_results": {"notes": ["The numbers that follow are only as calculated, and are too unsure to count as results. In HSE06 the least direct gap is under our limit of 0.3 eV, below which the response to a field may not be converged.", "Electronic permittivity ε∞, with the ions held: 35.38. Well below the gap and above the vibrations, the mean gives a refractive index of 5.948.", "Born charges in e, as means over directions: Ti +5.77, Ru −4.12, Ir −4.64, In +2.99.", "The crystal has no gap in r²SCAN, and a separate run found one of 0.24 eV in HSE06. In our tests on eight semiconductors of Ru or Ir, HSE06's gaps were 0.3 eV wider than measured on average, and r²SCAN's were the nearer in six. Band gap in HSE06, with spin–orbit coupling: 0.26 eV, against 0.24 eV without it. With it the least direct gap is 0.31 eV.", "Where the gap without exact exchange is narrow or closed, as it is here, HSE06's electronic permittivity can be far off.", "The remaining notes are on the crystal's structure and ground state.", "The ground state's bands, in r²SCAN, touch or overlap only slightly, and that functional can close a real gap."]}, "run_times": {"this_property": ["HSE06 single point (4 atoms, 5×5×5 k-mesh): 11 s on 16 vCPUs (Intel Xeon).", "HSE06 DFPT permittivity and Born charges with their ground state (4 atoms, 5×5×5 k-mesh, 10×10×10 non-uniform k-mesh for the field's response in a reduced basis, 3×3×3 k-mesh for the exact exchange in that response): 3.4 min on 16 vCPUs (Intel Xeon).", "Together these used 57 vCPU-minutes."]}}